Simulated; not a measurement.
{"formula": "Sc2Zr4Ti", "space_group": "R3m", "property": "plasma frequency and Fermi velocity", "method": {"name": "r²SCAN", "program": "The DFT code and BoltzTraP2 26.3.1", "known_error": "In our tests on 28 metals, its plasma frequencies missed the measured ones by 13% in the median and were mostly too high, most of all in the magnets Fe and FeSn, at 1.7 and 2.6 times the measured."}, "notes": ["BoltzTraP2 interpolated the bands from 968 irreducible k-points. The sums over the Fermi surface are at 300 K, without spin–orbit coupling. The plasma frequency is Drude's, unscreened. All electrons are taken to have one mean free path λ, which isn't calculated. Correlations that make electrons heavier are left out.", "These are the figures of the magnetic order that is given, and can change much with that order."], "caution": "The crystal's structure or ground state is in some doubt; see the notes after the results.", "values": {"plasma_frequency_eV": 2.78, "rms_fermi_velocity_1e5_m_per_s": 2.6, "resistivity_times_mean_free_path_1e-16_ohm_m2": 18.2, "lowest_plasma_frequency_eV": 1.91, "highest_plasma_frequency_eV": 3.12, "resistivity_times_mean_free_path_along_best_axis_1e-16_ohm_m2": 14.7, "resistivity_times_mean_free_path_along_worst_axis_1e-16_ohm_m2": 35.1, "spin_polarisation_of_current_percent": -3}, "structure": {"cell": {"a": 3.22, "c": 53.632}, "sites": [["Sc", "3a", 0, 0, 0], ["Sc", "3a", 0, 0, 0.0974], ["Zr", "3a", 0, 0, 0.1947], ["Zr", "3a", 0, 0, 0.2826], ["Zr", "3a", 0, 0, 0.7158], ["Zr", "3a", 0, 0, 0.813], ["Ti", "3a", 0, 0, 0.9056]], "relaxed_in": "r²SCAN", "starting_structure": "a calculated one from the Alexandria database"}, "ground_state": {"method": "r²SCAN", "program": "dft", "energy_above_hull_meV_per_atom": 75, "magnetic_order": "ferromagnetic", "kind_of_order_is_decided_in_this_method": false}, "notes_on_the_results": {"notes": ["The plasma frequency is 3.12 eV in the ab plane and 1.91 along c, with a root mean square of 2.78.", "The resistivity times λ is 14.7 × 10⁻¹⁶ Ω m² in the ab plane and 35.1 along c, with a harmonic mean of 18.2.", "The mean plasma frequency is 1.93 eV for the majority spin and 1.99 eV for the minority spin, which add in squares. In these sums the two spins have 0.45 and 0.55 states per eV and atom, with root-mean-square velocities of 2.69 and 2.52 × 10⁵ m/s. With one relaxation time, the current's spin polarisation is 3%, in favour of the minority spin.", "The remaining notes are on the crystal's structure and ground state.", "The magnetic order is undecided, since the lowest states are too close to rank with confidence. DFT often gives a metal weak moments that the real one lacks, so this one's may not be real."]}, "run_times": {"this_property": ["r²SCAN single point with band energies, 8 runs (7 atoms, 722 k-points, spin-polarised): from 30 s (bands at 56 k-points) to 69 s (bands at 484 k-points) on 16 vCPUs, summing to 6.7 min.", "BoltzTraP2, band interpolation and Boltzmann transport, 4 runs (7 atoms, 25 bands): from 6 s (132 irreducible k-points) to 11 s (968 irreducible k-points) on 4 vCPUs (AMD EPYC), summing to 31 s.", "Together these used 1.8 vCPU-hours."]}}